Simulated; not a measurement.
{"formula": "Ca2PdBi2", "space_group": "C2/m", "property": "Bader charges", "method": {"name": "r²SCAN+rVV10, with Bader's analysis of the density", "program": "our DFT code", "known_error": "In our tests on over 100 crystals, our DFT code's and VASP's mean charges of an element differed by 0.01 e in the median, and by about 0.3 e at most, in perchlorates, where our DFT code's match a calculation with all the electrons."}, "notes": ["Sites are numbered by element in the order of the structure's list, and are given only where an element's atoms differ by 0.05 e or more.", "A Bader charge is not an oxidation state: in a salt it's usually smaller, and in an alloy it also counts how the atoms share the space.", "Our own script averages the atoms' charges, and gives any maximum of the density on a bond between two like atoms of a non-metal or metalloid to those atoms.", "Electrons between the atoms, as in an electride, count as an atom's unless the density has a maximum there.", "The values leave out spin–orbit coupling."], "values": {"mean_charges_e": {"Ca": 1.38, "Pd": -0.88, "Bi": -0.94}, "charges_of_unlike_sites_e": {"Bi1": -0.63, "Bi2": -1.25}, "mean_basin_volumes_Å3": {"Ca": 15.3, "Pd": 26.4, "Bi": 39.5}}, "structure": {"cell": {"a": 11.562, "b": 4.579, "c": 11.386, "beta": 115.45}, "sites": [["Ca", "4i", 0.0119, 0, 0.3416], ["Ca", "4i", 0.1736, 0, 0.1155], ["Pd", "4i", 0.3026, 0, 0.6686], ["Bi", "4i", 0.3392, 0, 0.4275], ["Bi", "4i", 0.4589, 0, 0.1215]], "relaxed_in": "r²SCAN+rVV10", "starting_structure": "a calculated one from the Alexandria database"}, "ground_state": {"method": "r²SCAN+rVV10", "program": "our DFT code", "energy_above_hull_meV_per_atom": 55, "magnetic_order": "none"}, "run_times": {"this_property": ["Our DFT code, r²SCAN+rVV10 single point with Bader charges (10 atoms, 384 k-points): 16 s on 16 vCPUs (AMD EPYC)."]}}